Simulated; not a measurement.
{"formula": "BN", "crystal": "cubic BN", "space_group": "F-43m", "property": "how much a point defect lowers the lattice thermal conductivity", "of": {"defect": "W between the atoms", "charge": 0, "unpaired_electrons": 0, "masses_amu": {"W": 183.8}, "1e20_per_cm3_as_percent_of_the_atoms": 0.059}, "series": ["Defects between the atoms in cubic BN, at a charge of 0, as scatterers of heat", "W between the atoms in cubic BN, at each charge, as a scatterer of heat", "W between the atoms in different crystals, at a charge of 0, as a scatterer of heat"], "method": {"programs": "VASP 6.6.1 for the forces, phono3py 4.13 for three-phonon scattering and the Boltzmann equation, FourPhonon 1.3 for four-phonon scattering, and our own scripts for the sum over the three lowest branches, isotope scattering (by Tamura's formula), relaxations, force constants and T-matrix", "steps": ["The defect's spin and starting structure were taken from a separate search of ours in VASP, among several structures. By that search's energies in r²SCAN, set against HSE06's band edges, this is its stable charge for Fermi levels from 2.59 to 5.56 eV above the valence-band top, in a gap of 5.79 eV.", "It was relaxed in r²SCAN in supercells of 64 and 216 sites, and from r²SCAN's structure in HSE06 and in PBEsol in 64, each at that method's own lattice constants. Since one k-point can distort a defect in the small supercell, r²SCAN relaxed it there with 4 symmetric ones, and the force that one alone then leaves was taken out of the other two methods' relaxations. Its distances and stretching constants are given for the large supercell in r²SCAN, and for the small one in the other two.", "In each of those, force constants were calculated for the guest and its first neighbours, and for any far-moved or spin-bearing atoms and their neighbours, by moves of ±0.02 Å, with symmetry used for equivalent atoms. HSE06 and PBEsol take the change from the small supercell to the large one from r²SCAN. Further out, to about 7 Å, the change in the force constants comes from the defect's strain and the pure crystal's third-order constants.", "Each phonon's rate of scattering is the T-matrix's, which holds to all orders for one defect in an endless crystal (after Mingo and others, 2010). It's averaged over the defect's orientations, multiplied by the concentration, and added to the phonon's other rates. A rate that is given for a frequency is a weighted mean over the phonons within about 12% of it, each scaled to it as the fourth power (or within about 20% and as the square, for the pure crystal's). So near a sharp resonance it can be far from the rate at that very frequency. Mass and bonds interfere, so their separate parts don't add up to the whole. A resonance here is a frequency at which one scattering channel's phase shift rises through an odd multiple of π/2, where that channel scatters as strongly as it can. It may be sharp or very broad, and is counted only if the shift goes on by at least 0.1π before it falls back. The shifts are found with the crystal's spectrum smoothed over about 0.2% of its highest frequency, so a resonance that needs a sharper feature of that spectrum, such as a flat band's edge, isn't counted. In 200 tests on coarser grids of frequencies and wavevectors, 96% gave the same result within 3%. In the others the lowest resonance moved by up to 60%, or was found on only one grid.", "The pure crystal was relaxed in each method, at 0 K and with no thermal expansion. HSE06's was relaxed in r²SCAN with the hybrid's change in the forces and stress added, as found in a supercell of 64 atoms.", "Its harmonic force constants come from moving each atom by ±0.02 Å, in r²SCAN in a supercell of 216 atoms. HSE06's and PBEsol's are those, plus the method's own difference from r²SCAN in 64 atoms. Each supercell has one k-point, away from Γ, and a cutoff of 420 eV. The dipoles' long-range part has VASP's Born charges in PBEsol, and the electronic permittivity in r²SCAN from our DFT code. It's multiplied by 0.97 in HSE06 and 0.83 in PBEsol, as fitted to their distant force constants.", "Its third- and fourth-order constants were fitted to the forces in small, randomly shaken supercells, in r²SCAN and in PBEsol. HSE06 has no fit of its own. It takes r²SCAN's, with the third order multiplied by 1.06, the ratio of the two methods' cubic forces in one shaken supercell.", "The conductivity is the lattice's alone, with three-phonon, four-phonon and natural isotope scattering, and is a mean over directions unless one is named. Relaxation times were summed over a mesh of 29,791 wavevectors, except in the three lowest branches, which our own script summed over 6,000 distinct ones that crowd towards Γ. There the three- and four-phonon rates are interpolated, with the three-phonon ones near Γ calculated on meshes two and four times as fine. For longer waves than were calculated, both are taken to fall as the square of the frequency. What the full solution of the Boltzmann equation adds to the relaxation times' result was taken from a mesh of 9,261 wavevectors, and the tunnelling between branches was added."], "known_error": "This method missed our pass mark against measurements at 300 K. For 11 impurities that give few free carriers, r²SCAN's added thermal resistivity is typically off by a factor of 1.6, either way, where the mark was 1.5. The worst three are off by 2.5 to 3, and the conductivity itself typically by 22%. Of 21 pairs of their samples that differ clearly, 15 are in the right order. A twelfth impurity gave no result. No interstitial is in that check. The change in the force constants is cut off beyond the nearest atoms, in every method alike. Against r²SCAN's own forces for a frozen sound wave, on ten dopants, that put the bonds' part of the scattering off by about 10% in the middle of the acoustic band, and by a typical factor of 1.5 (2.7 at worst) at the lowest frequencies tested, either way. Against published calculations of 12 defects, r²SCAN's added resistivity is within 40% for nine. For three shallow dopants it's about two to four times smaller than theirs, which we haven't explained."}, "results": {"r²SCAN": {"mean_conductivity_at_300_K_W_per_m_K": {"pure": 788, "1e17 per cm³": 777, "1e18 per cm³": 706, "1e19 per cm³": 449, "1e20 per cm³": 142, "1e21 per cm³": 32.7}, "defects_per_cm3_that_lower_it_by": {"a tenth": 9.5e+17, "half": 1.4e+19}, "with_1e20_defects_per_cm3": {"fall_at_300_K_percent": 82, "added_thermal_resistivity_at_300_K_m_K_per_kW": 5.8, "conductivity_at_300_K_with_part_of_the_scattering_W_per_m_K": {"the change of the bonds alone, as if the guest had no mass": 189}, "other_conductivities_W_per_m_K": {"at 200 K": {"pure": 1530, "with_defects": 172}, "at 400 K": {"pure": 588, "with_defects": 141}, "at 600 K": {"pure": 414, "with_defects": 138}, "with boundaries that limit free paths to 20 nm, at 300 K": {"pure": 67.5, "with_defects": 42.0}, "with boundaries that limit free paths to 100 nm, at 300 K": {"pure": 216, "with_defects": 74.2}, "with boundaries that limit free paths to 1000 nm, at 300 K": {"pure": 535, "with_defects": 98.0}}, "below_which_half_of_the_heat_is_carried_by_relaxation_times_at_300_K": {"frequency_THz": {"pure": 11}, "free_path_nm": {"pure": 270}}, "mean_scattering_rates_of_phonons_at_300_K_per_ns": {"3 THz": {"by_the_defects": 14, "by_their_bonds_alone": 3.5, "in_the_pure_crystal": 5.4}, "4 THz": {"by_the_defects": 110, "by_their_bonds_alone": 14, "in_the_pure_crystal": 9.0}, "6 THz": {"by_the_defects": 810, "by_their_bonds_alone": 150, "in_the_pure_crystal": 19}, "8 THz": {"by_the_defects": 440, "by_their_bonds_alone": 310, "in_the_pure_crystal": 27}, "12 THz": {"by_the_defects": 330, "by_their_bonds_alone": 350, "in_the_pure_crystal": 39}, "16 THz": {"by_the_defects": 290, "by_their_bonds_alone": 290, "in_the_pure_crystal": 69}}}, "lowest_resonance": {"frequency_THz": 5.0}, "the_guest's_neighbours": [{"to": "1 B", "distance_Å": 1.91, "stretching_constant_eV_per_Å2": 28.6}, {"to": "2 B", "distance_Å": 1.94, "stretching_constant_eV_per_Å2": 23.2}, {"to": "1 B", "distance_Å": 1.99, "stretching_constant_eV_per_Å2": 18.1}, {"to": "1 N", "distance_Å": 2.06, "stretching_constant_eV_per_Å2": 19.5}, {"to": "2 N", "distance_Å": 2.06, "stretching_constant_eV_per_Å2": 18.0}, {"to": "3 N", "distance_Å": 2.08, "stretching_constant_eV_per_Å2": 18.2}], "principal_stiffnesses_against_moving_that_atom_alone_eV_per_Å2": {"W": [69.0, 72.1, 81.3]}}, "HSE06": {"mean_conductivity_at_300_K_W_per_m_K": {"pure": 879, "1e17 per cm³": 865, "1e18 per cm³": 780, "1e19 per cm³": 482, "1e20 per cm³": 152, "1e21 per cm³": 36.4}, "defects_per_cm3_that_lower_it_by": {"a tenth": 8.5e+17, "half": 1.3e+19}, "with_1e20_defects_per_cm3": {"fall_at_300_K_percent": 83, "added_thermal_resistivity_at_300_K_m_K_per_kW": 5.5, "conductivity_at_300_K_with_part_of_the_scattering_W_per_m_K": {"the change of the bonds alone, as if the guest had no mass": 213}, "other_conductivities_W_per_m_K": {"at 200 K": {"pure": 1720, "with_defects": 188}, "at 400 K": {"pure": 651, "with_defects": 150}, "at 600 K": {"pure": 460, "with_defects": 148}, "with boundaries that limit free paths to 20 nm, at 300 K": {"pure": 69.4, "with_defects": 43.0}, "with boundaries that limit free paths to 100 nm, at 300 K": {"pure": 226, "with_defects": 76.2}, "with boundaries that limit free paths to 1000 nm, at 300 K": {"pure": 579, "with_defects": 101}}, "below_which_half_of_the_heat_is_carried_by_relaxation_times_at_300_K": {"frequency_THz": {"pure": 11}, "free_path_nm": {"pure": 310}}, "mean_scattering_rates_of_phonons_at_300_K_per_ns": {"3 THz": {"by_the_defects": 13, "by_their_bonds_alone": 2.8, "in_the_pure_crystal": 4.7}, "4 THz": {"by_the_defects": 110, "by_their_bonds_alone": 11, "in_the_pure_crystal": 8.4}, "6 THz": {"by_the_defects": 720, "by_their_bonds_alone": 100, "in_the_pure_crystal": 16}, "8 THz": {"by_the_defects": 380, "by_their_bonds_alone": 310, "in_the_pure_crystal": 23}, "12 THz": {"by_the_defects": 360, "by_their_bonds_alone": 370, "in_the_pure_crystal": 35}, "16 THz": {"by_the_defects": 290, "by_their_bonds_alone": 290, "in_the_pure_crystal": 65}}}, "lowest_resonance": {"frequency_THz": 5.0}, "the_guest's_neighbours": [{"to": "1 B", "distance_Å": 1.89, "stretching_constant_eV_per_Å2": 30.7}, {"to": "2 B", "distance_Å": 1.93, "stretching_constant_eV_per_Å2": 24.3}, {"to": "1 B"}, {"to": "1 N", "distance_Å": 2.04, "stretching_constant_eV_per_Å2": 22.6}, {"to": "2 N", "distance_Å": 2.04, "stretching_constant_eV_per_Å2": 20.5}, {"to": "3 N", "distance_Å": 2.06, "stretching_constant_eV_per_Å2": 20.7}], "principal_stiffnesses_against_moving_that_atom_alone_eV_per_Å2": {"W": [72.5, 76.5, 85.9]}}, "PBEsol": {"mean_conductivity_at_300_K_W_per_m_K": {"pure": 844, "1e17 per cm³": 831, "1e18 per cm³": 752, "1e19 per cm³": 470, "1e20 per cm³": 149, "1e21 per cm³": 35.6}, "defects_per_cm3_that_lower_it_by": {"a tenth": 8.9e+17, "half": 1.3e+19}, "with_1e20_defects_per_cm3": {"fall_at_300_K_percent": 82, "added_thermal_resistivity_at_300_K_m_K_per_kW": 5.5, "conductivity_at_300_K_with_part_of_the_scattering_W_per_m_K": {"the change of the bonds alone, as if the guest had no mass": 205}, "other_conductivities_W_per_m_K": {"at 200 K": {"pure": 1640, "with_defects": 184}, "at 400 K": {"pure": 626, "with_defects": 146}, "at 600 K": {"pure": 436, "with_defects": 142}, "with boundaries that limit free paths to 20 nm, at 300 K": {"pure": 69.5, "with_defects": 43.1}, "with boundaries that limit free paths to 100 nm, at 300 K": {"pure": 225, "with_defects": 76.3}, "with boundaries that limit free paths to 1000 nm, at 300 K": {"pure": 566, "with_defects": 100}}, "below_which_half_of_the_heat_is_carried_by_relaxation_times_at_300_K": {"frequency_THz": {"pure": 11}, "free_path_nm": {"pure": 290}}, "mean_scattering_rates_of_phonons_at_300_K_per_ns": {"3 THz": {"by_the_defects": 16, "by_their_bonds_alone": 3.0, "in_the_pure_crystal": 5.2}, "4 THz": {"by_the_defects": 160, "by_their_bonds_alone": 12, "in_the_pure_crystal": 9.2}, "6 THz": {"by_the_defects": 640, "by_their_bonds_alone": 130, "in_the_pure_crystal": 17}, "8 THz": {"by_the_defects": 340, "by_their_bonds_alone": 310, "in_the_pure_crystal": 23}, "12 THz": {"by_the_defects": 370, "by_their_bonds_alone": 360, "in_the_pure_crystal": 37}, "16 THz": {"by_the_defects": 280, "by_their_bonds_alone": 290, "in_the_pure_crystal": 69}}}, "lowest_resonance": {"frequency_THz": 4.8}, "the_guest's_neighbours": [{"to": "1 B", "distance_Å": 1.9, "stretching_constant_eV_per_Å2": 29.7}, {"to": "2 B", "distance_Å": 1.94, "stretching_constant_eV_per_Å2": 23.4}, {"to": "1 B", "distance_Å": 1.97, "stretching_constant_eV_per_Å2": 20.5}, {"to": "1 N", "distance_Å": 2.04, "stretching_constant_eV_per_Å2": 21.5}, {"to": "2 N", "distance_Å": 2.04, "stretching_constant_eV_per_Å2": 19.4}, {"to": "3 N", "distance_Å": 2.07, "stretching_constant_eV_per_Å2": 19.3}], "principal_stiffnesses_against_moving_that_atom_alone_eV_per_Å2": {"W": [68.5, 72.6, 81.5]}}}, "structure": {"host": {"cell_in_Å": {"r²SCAN": {"a": 3.613}, "HSE06": {"a": 3.597}, "PBEsol": {"a": 3.607}}, "sites_in_r²SCAN": [["B", "4a", 0.0, 0.0, 0.0], ["N", "4c", 0.25, 0.25, 0.25]], "starting_structure": "a measured one from the Crystallography Open Database"}, "the_guest's_place_in_r²SCAN_as_fractions_of_the_cell": [0.225, 0.251, 0.749], "nearby_atoms_in_r²SCAN_in_Å_from_the_guest_with_x_along_a_and_y_in_the_plane_of_a_and_b": [["W", 0.0, 0.0, 0.0], ["B", -1.33, 0.97, -0.97], ["B", 1.26, 1.26, 0.79], ["B", 1.26, -0.79, -1.26], ["B", -0.76, -1.3, 1.3], ["N", -0.04, -0.24, 2.05], ["N", -2.05, 0.1, -0.1], ["N", -0.04, -2.05, 0.24], ["N", 0.27, 2.06, 0.07], ["N", 0.27, -0.07, -2.06], ["N", 2.08, 0.09, -0.09]]}, "notes": {"on all the methods": ["These values are for this defect alone, spread at random, with no clusters or precipitates. The higher concentrations may be far more than the crystal can dissolve.", "Spin–orbit coupling is left out.", "In r²SCAN, the added resistivity at 1e20 per cm³ changes by 2.2% without the finest mesh of wavevectors, by relaxation times.", "In the small supercell, one k-point leaves a force of up to 0.28 eV/Å in r²SCAN on the structure that was relaxed with several. So the defect feels its periodic images strongly there, and the other methods' differences from r²SCAN are less sure.", "The pure crystal's own force constants and scattering rates were calculated once beforehand, in 86 core-hours, which the runs below leave out."]}, "run_times": ["r²SCAN relaxation in VASP (65 atoms): 271 s on 32 vCPUs (Intel Xeon).", "r²SCAN relaxation in VASP, 2 runs (65 to 217 atoms): 68 to 1,037 s each on 16 vCPUs (AMD EPYC, Intel Xeon).", "r²SCAN force constants in VASP, 8 runs (65 to 217 atoms): 1,570 to 3,239 s each on 16 vCPUs (AMD EPYC, Intel Xeon).", "the change in the force constants, and the supercell's stability, 4 runs: 1 to 2 s each on 4 vCPUs (AMD EPYC, Intel Xeon).", "the T-matrix, and the Boltzmann equation in phono3py, 3 runs: 275 to 409 s each on 16 vCPUs (AMD EPYC, Intel Xeon).", "the scattering's phase shifts, for any resonances, 3 runs: 84 to 92 s each on 16 vCPUs (AMD EPYC, Intel Xeon).", "HSE06 relaxation in VASP (65 atoms): 330 s on 16 vCPUs (AMD EPYC).", "HSE06 force constants in VASP (65 atoms): 2,918 s on 16 vCPUs (AMD EPYC).", "PBEsol relaxation in VASP (65 atoms): 38 s on 16 vCPUs (AMD EPYC).", "PBEsol force constants in VASP (65 atoms): 443 s on 16 vCPUs (AMD EPYC)."]}